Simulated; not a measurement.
{"formula": "Fr2MnCl6", "space_group": "Fm-3m", "property": "altermagnetism and spin splitting", "method": {"name": "r²SCAN+U+rVV10 (U = 1.7 eV on Mn)", "program": "dft", "known_error": "Its classing of a given order agreed with a second analysis for all 137 antiferromagnets in our tests, so it is as sure as the calculated order and structure."}, "notes": ["The values leave out spin–orbit coupling.", "The remaining notes are on the crystal's structure and ground state.", "Nearly all the compounds of Fr from which the hull is built are copies of like elements' compounds, so a missing competing phase is likelier than usual.", "In our tests on five chlorides and bromides, the gap in r²SCAN with a U was up to 1.5 eV too narrow.", "r²SCAN+U+rVV10 can choose the wrong magnetic order, or give one to a crystal that really has none."], "structure": {"cell": {"a": 10.272}, "sites": [["Fr", "8c", 0.25, 0.25, 0.25], ["Mn", "4a", 0, 0, 0], ["Cl", "24e", 0.224, 0, 0]], "relaxed_in": "r²SCAN+U+rVV10 (U = 1.7 eV on Mn)", "starting_structure": "a guess, made by putting other elements into another crystal's structure, with its cell estimated from like compounds, by learned potentials and a fit to DFT's volumes"}, "values": {"is_altermagnet": false, "largest_spin_moment_within_a_sphere_μB": 3.17}, "ground_state": {"method": "r²SCAN+U+rVV10", "program": "dft", "energy_above_hull_meV_per_atom": 0, "magnetic_order": "antiferromagnetic"}, "notes_on_the_results": {"notes": ["In the calculated order, spins are opposed in 2/3 of the Mn–Mn pairs at 7.26 Å and in none at 10.27 Å. The real crystal's pattern can be another.", "It isn't an altermagnet, since a translation takes one spin's atoms to the other's, which makes the two spins' bands the same at every k-point. None of the orders that were searched is one.", "The remaining notes are on the crystal's structure and ground state.", "The spins lie 7.3 Å or more apart and hardly couple, so they would be paramagnetic at all but the lowest temperatures."]}}